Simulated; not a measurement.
{"formula": "CsSCN", "space_group": "Pnma", "property": "point defect", "of": {"defect": "Ba on Cs's site"}, "method": {"name": "r²SCAN+rVV10 supercell at one k-point, searched from several starting structures in PBEsol, corrected for its size, and set against HSE06's band edges", "program": "VASP 6.6.1, with our DFT code for the band edges and the permittivity, and pydefect 0.10.1 for the correction"}, "notes": ["Charges from +1 to −3 were calculated, in a supercell of 48 atoms whose images lie 10.0 Å apart. There, at one mean-value k-point, away from Γ, VASP relaxed 19 defect structures with PBEsol, and then, with r²SCAN+rVV10, the best at each charge that the defect held. A relaxation stops, often at its first step in the second functional, once it is predicted to gain under 4 meV more in the first or 8 meV in the second, and that gain is counted. One that runs out of steps may have up to 50 meV left. The size correction (after Kumagai and Oba) uses a static permittivity of 4.4 to 5.7 by axis.", "This Ba has its usual valence at a charge of +1, so at −1 and −2 the last electrons may be trapped on the host's atoms beside it. Only the nearest neighbours are listed, so longer bonds may be left out.", "The remaining notes are on the crystal's structure and ground state.", "The gap in r²SCAN+rVV10 is typically 20 to 30% too narrow, by our tests."], "caution": "Some of these results are doubtful; see the notes after them.", "structure": {"cell": {"a": 7.885, "b": 6.186, "c": 8.346}, "sites": [["Cs", "4c", 0.1768, 0.25, 0.1094], ["C", "4c", 0.1697, 0.25, 0.5605], ["N", "4c", 0.2845, 0.25, 0.4698], ["S", "4c", 0.0153, 0.25, 0.6906]], "relaxed_in": "r²SCAN+rVV10", "starting_structure": "a calculated one from the Materials Project"}, "values": {"stable_charges": null, "transition_levels": null, "formation_energy_with_fermi_level_at_valence_band_top_eV": null, "formation_energy_with_fermi_level_in_mid_gap_eV": null}, "ground_state": {"method": "r²SCAN+rVV10", "program": "our DFT code", "energy_above_hull_meV_per_atom": 9, "magnetic_order": "none"}, "notes_on_the_results": {"notes": ["The band edges are HSE06's, by our DFT code, 5.4 eV apart. Aligned by the mean electrostatic potential, HSE06's valence-band top lies 0.42 eV below r²SCAN+rVV10's, and its conduction-band bottom 0.37 eV above r²SCAN+rVV10's, whose gap is 4.67 eV with the supercell's settings. Unless it is said below, a deep level stays put while those edges move, so its depth changes by that edge's shift.", "The defect's levels aren't settled, since at a charge of −1 and −3 the whole cell rearranged.", "The study goes on without counting those runs of the defect, so none of the numbers below is settled. That leaves no calculated state at a charge of −3, though one there may be stable. It may lie far lower, so any formation energy below may be far too high, and any charge beyond those that were calculated is a guess. As the Fermi level rises through the gap, the defect's charge goes from +1 to −1, then −2. (+1/−1) lies 3.81 eV above the valence-band top and 1.64 eV below the conduction-band bottom. It takes more than one electron at once (negative U), and there the charge 0 lies 0.38 eV higher. (−1/−2) lies 5.05 eV above the valence-band top and 0.40 eV below the conduction-band bottom.", "At a charge of +1, it has 4 N at 2.76 to 2.94 Å, 3 C at 3.18 to 3.63 Å and 6 S at 3.39 to 4.12 Å, where Cs had 4 N at 3.13 to 3.32 Å, 3 C at 3.35 to 3.76 Å and 6 S at 3.66 to 3.99 Å. At a charge of −1, it has 4 N at 2.62 to 2.85 Å, 2 S at 3.23 Å and 3 C at 3.27 to 3.35 Å, where Cs had 4 N at 3.13 to 3.32 Å, 3 C at 3.35 to 3.76 Å and 6 S at 3.66 to 3.99 Å (of which 4 S are now 4.31 to 4.52 Å away), and lies 0.9 Å off the site, and one C atom has moved 1.8 Å towards the defect's site. At a charge of −2, with one unpaired electron and 71% of the atoms' spin on one N and one S, it has 4 N at 2.66 to 2.90 Å, 4 C at 2.99 to 3.33 Å and 2 S at 3.05 to 3.23 Å, where Cs had 4 N at 3.13 to 3.32 Å, 3 C at 3.35 to 3.76 Å and 6 S at 3.66 to 3.99 Å (of which 4 S are now 4.33 to 4.63 Å away), and lies 1.0 Å off the site, and one C atom has moved 1.8 Å towards the defect's site.", "Formation energy, not settled: 1.51 eV with the Fermi level in mid-gap (−1.21 eV at the valence-band top and 0.57 eV at the conduction-band bottom), with chemical potentials, counted from the elements at 0 K, of −4.23 eV for Ba and −1.65 eV for Cs, in equilibrium with elemental C, solid Cs₂S₂ (structure by analogy) and solid BaS from the Materials Project. By these energies the crystal can't form from N₂ at 1000 K and 1 bar (−1.03 eV for N), so the growth that needs the least of that gas is taken, whether or not it is the best. Where the energy is below zero, the defect would form until it had moved the Fermi level.", "At a charge of −1 the defect can capture a hole from the valence-band top, which frees 3.43 eV. Its luminescence isn't settled, since its levels aren't, so these numbers are only for information. The atoms then rearrange, by 20.1 amu^½ Å in mass-weighted distance, and give 1.31 eV to phonons, so the emission peaks at 2.13 eV. Of that relaxation, 0.18 eV is the correction for the cell's size, mostly for the ions' polarisation beyond it. The motion and its forces are only those within the cell. An atom moves by 1.5 Å or more, so that distance is too long if a like site lies nearer. By the forces that set off that motion, the phonons' mean energy is 11 meV, and so the Huang–Rhys factor is 117. That makes the band 0.28 eV wide at half its height in the cold, and 0.62 eV at 300 K. The two states' parabolas cross 0.87 eV up, which is the classical barrier to capture without light. Any error in HSE06's gap passes into these energies. This capture is at the level (0/−1), 3.43 eV above the valence-band top and 2.02 eV below the conduction-band bottom. That isn't among the levels above, since the state at a charge of 0 misses being stable by 0.38 eV where it comes nearest. In that state, with one unpaired electron and 92% of the atoms' spin on one C, one N, one S and one Ba, it has 3 C at 2.77 to 3.71 Å, 4 N at 2.80 to 3.03 Å and 6 S at 3.42 to 4.17 Å, where Cs had 4 N at 3.13 to 3.32 Å, 3 C at 3.35 to 3.76 Å and 6 S at 3.66 to 3.99 Å, and lies 0.3 Å off the site.", "At a charge of −1 and −3 at least one starting structure didn't settle, or rearranged the whole cell, and is left out.", "These further numbers aren't settled. States at a charge of −1 and −3 aren't counted, since the whole cell rearranged. If they are counted, then by r²SCAN+rVV10's own states, at +1, 0, −1, −2 and −3, (+1/−1) lies 1.76 eV below the conduction-band bottom, and (−1/−3) lies 0.62 eV below the conduction-band bottom."], "on_the_method": {"known_error": "Twenty donors' levels were 0.15 eV from measured ones on average, but the seven deeper than 0.1 eV were 0.4 off and the worst 1.4; formation energies were 0.5 eV off for Schottky and Frenkel pairs, nearly all in halides, and a like calculation of neutral oxygen vacancies was 0.8 eV off."}}, "run_times": {"this_property": ["Our DFT code, r²SCAN single point, 2 runs (16 atoms): 10 s (24 k-points) and 18 s (96 k-points) on 4 vCPUs (AMD EPYC).", "Our DFT code, r²SCAN single point with band energies (16 atoms, 24 k-points, bands at 36 k-points): 7 s on 16 vCPUs (AMD EPYC).", "Our DFT code, r²SCAN single point with band energies, 2 runs (16 atoms, 24 k-points): 9 s (bands at 7 k-points) and 11 s (bands at 12 k-points) on 4 vCPUs (AMD EPYC).", "Our DFT code, HSE06 single point with band energies (16 atoms, 3×3×3 k-mesh, bands at 2 k-points): 81 s on 16 vCPUs (AMD EPYC).", "Our DFT code, r²SCAN single point with band energies (16 atoms, 54 k-points, bands at 4 k-points): 15 s on 4 vCPUs (AMD EPYC).", "Our DFT code, r²SCAN DFPT Γ-point phonons, permittivity and Born charges with their ground state (16 atoms, 24 k-points, further k-points of its own for the field's response): 32 s on 16 vCPUs (AMD EPYC).", "pydefect, finite-size charge corrections, 26 runs: 2 to 3 s each on 4 vCPUs, summing to 63 s.", "Its runs, timed or not, include those on the perfect crystal, and any on an element, but not those behind its hull of competing phases."]}}